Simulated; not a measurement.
{"formula": "Nb2Ru5GeB2", "space_group": "P4/mbm", "property": "plasma frequency and Fermi velocity", "method": {"name": "r²SCAN", "program": "The DFT code and BoltzTraP2 26.3.1", "known_error": "In our tests on 28 metals, its plasma frequencies missed the measured ones by 13% in the median and were mostly too high, most of all in the magnets Fe and FeSn, at 1.7 and 2.6 times the measured."}, "notes": ["BoltzTraP2 interpolated the bands from 230 irreducible k-points. The sums over the Fermi surface are at 300 K, without spin–orbit coupling. The plasma frequency is Drude's, unscreened. All electrons are taken to have one mean free path λ, which isn't calculated. Correlations that make electrons heavier are left out."], "caution": "Some of these results are doubtful; see the notes after them.", "structure": {"cell": {"a": 9.277, "c": 2.959}, "sites": [["Nb", "4g", 0.1766, 0.6766, 0], ["Ru", "2c", 0, 0.5, 0.5], ["Ru", "8j", 0.0684, 0.2141, 0.5], ["Ge", "2a", 0, 0, 0], ["B", "4g", 0.3761, 0.8761, 0]], "relaxed_in": "r²SCAN", "starting_structure": "a calculated one from the Alexandria database"}, "values": {"plasma_frequency_eV": 3.4, "rms_fermi_velocity_1e5_m_per_s": 4.32, "resistivity_times_mean_free_path_1e-16_ohm_m2": 19.5, "lowest_plasma_frequency_eV": 1.53, "highest_plasma_frequency_eV": 5.47, "resistivity_times_mean_free_path_along_best_axis_1e-16_ohm_m2": 7.94, "resistivity_times_mean_free_path_along_worst_axis_1e-16_ohm_m2": 71.8}, "ground_state": {"method": "r²SCAN", "program": "dft", "energy_above_hull_meV_per_atom": 0, "magnetic_order": "none"}, "notes_on_the_results": {"notes": ["The plasma frequency is 1.53 eV in the ab plane and 5.47 along c, with a root mean square of 3.40. On their own k-mesh, these sums have 0.30 states per eV and atom at the Fermi level.", "The resistivity times λ is 71.8 × 10⁻¹⁶ Ω m² in the ab plane and 7.94 along c, with a harmonic mean of 19.5.", "Its free electrons move almost only along one direction. Such a metal often opens a gap by a Peierls distortion, which needs a larger cell or less symmetry than the relaxation allows."]}, "run_times": {"this_property": ["r²SCAN single point with band energies, 5 runs (20 atoms, 162 k-points): from 21 s (bands at 96 k-points) to 65 s (bands at 320 k-points) on 16 vCPUs (Intel Xeon), summing to 3.1 min.", "BoltzTraP2, band interpolation and Boltzmann transport, 3 runs (20 atoms, 10 bands): from 3 s (96 irreducible k-points) to 5 s (230 irreducible k-points) on 4 vCPUs (Intel Xeon), summing to 12 s.", "Together these used 50 vCPU-minutes."]}}